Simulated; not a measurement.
{"formula": "ZrNbMo2", "space_group": "P4/mmm", "property": "electric field gradients and quadrupole couplings", "method": {"name": "r²SCAN", "program": "dft", "known_error": "In our tests on 74 crystals, 83 quadrupole couplings of various elements lay typically 10% from the measured ones, and within 25% four times in five, though small ones can be far off."}, "notes": ["The gradients are for atoms at rest. Vzz is the tensor's principal value of largest size. A coupling is the size of eQVzz/h, for the isotope's tabulated quadrupole moment Q (Stone, IAEA, INDC(NDS)-0833, 2021)."], "caution": "Some of these results are doubtful; see the notes after them.", "values": {"sites": {"Zr": {"Vzz_1e21_V_per_m2": -1.72, "asymmetry": 0.0, "isotope": "91Zr", "quadrupole_coupling_size_MHz": 7.33, "highest_NQR_line_MHz": 2.2}, "Nb": {"Vzz_1e21_V_per_m2": 0.81, "asymmetry": 0.0, "Vzz_axis": "along c", "isotope": "93Nb", "quadrupole_coupling_size_MHz": 6.28, "highest_NQR_line_MHz": 1.05}, "Mo": {"Vzz_1e21_V_per_m2": 0.96, "asymmetry": 0.0, "isotope": "95Mo", "quadrupole_coupling_size_MHz": 0.511, "highest_NQR_line_MHz": 0.153}}}, "structure": {"cell": {"a": 3.256, "c": 6.636}, "sites": [["Zr", "1a", 0, 0, 0], ["Nb", "1b", 0, 0, 0.5], ["Mo", "2h", 0.5, 0.5, 0.2638]], "relaxed_in": "r²SCAN", "starting_structure": "a calculated one from the Alexandria database"}, "ground_state": {"method": "r²SCAN", "program": "dft", "energy_above_hull_meV_per_atom": 109, "magnetic_order": "none"}, "notes_on_the_results": {"notes": ["At Nb, a coarser mesh of k-points changes the gradient by 13%.", "By Löwdin's projections, Nb's d orbitals hold 4.28 electrons, and dxy + dx²−y² − (dxz + dyz)/2 − dz² is −0.02, with z along the axis of Vzz. These counts move charge from anions to cations, so they compare only between sites with like neighbours, and to about 0.03 electron. A positive imbalance makes Vzz more positive, but uneven p orbitals, which aren't counted, often outweigh it.", "At Zr and Mo, a coarser mesh of k-points may change the gradient by up to a quarter, or by 0.04 × 10²¹ V/m² where it is small."]}, "run_times": {"this_property": ["r²SCAN single point with electric field gradients (4 atoms, 13,824 k-points): 15 s on 16 vCPUs (Intel Xeon).", "r²SCAN single point with electric field gradients (4 atoms, 5,408 k-points): 49 s on 4 vCPUs (Intel Xeon).", "r²SCAN single point (4 atoms, 2,800 k-points): 15 s on 4 vCPUs (AMD EPYC).", "Together these used 8.3 vCPU-minutes."]}}